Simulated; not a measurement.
{"formula": "Tl2AgCuCl5", "space_group": "Cmc2_1", "property": "altermagnetism and spin splitting", "method": {"name": "r²SCAN+U+rVV10 (U = 3 eV on Cu)", "program": "The DFT code and BoltzTraP2 26.3.1", "known_error": "Its classing of a given order agreed with a second analysis for all 137 antiferromagnets in our tests, and r²SCAN overstated the largest splitting by 40% in the one metal that we set against photoemission (Yang et al., arXiv:2405.12575)."}, "notes": ["These values belong to the calculated collinear order, which may well not be the real one, and another order would have others.", "The remaining notes are on the crystal's structure and ground state.", "r²SCAN+U+rVV10 can choose the wrong magnetic order, or give one to a crystal that really has none."], "caution": "Some of these results are doubtful; see the notes after them.", "structure": {"cell": {"a": 3.991, "b": 18.026, "c": 12.272}, "sites": [["Tl", "4a", 0, 0.118, 0], ["Tl", "4a", 0, 0.1333, 0.3732], ["Ag", "4a", 0, 0.209, 0.6718], ["Cu", "4a", 0, 0.4476, 0.2483], ["Cl", "4a", 0, 0.0396, 0.6655], ["Cl", "4a", 0, 0.2944, 0.0319], ["Cl", "4a", 0, 0.3165, 0.3121], ["Cl", "4a", 0, 0.3576, 0.6841], ["Cl", "4a", 0, 0.5051, 0.4129]], "relaxed_in": "r²SCAN+U+rVV10 (U = 3 eV on Cu)", "starting_structure": "a calculated one from the Alexandria database"}, "values": {"is_altermagnet": true, "largest_spin_moment_within_a_sphere_μB": 0.29, "wave_type": "d", "mean_splitting_in_the_top_1_eV_of_filled_states_eV": 0.006, "mean_splitting_in_the_bottom_1_eV_of_empty_states_eV": 0.002, "largest_splitting_in_those_filled_states_eV": 0.068, "largest_spin_polarisation_of_a_current_percent": null, "is_clearly_below_other_sorts_of_order": false, "best_other_order_less_best_altermagnet_meV_per_magnetic_atom": 0.3}, "ground_state": {"method": "r²SCAN+U+rVV10", "program": "dft", "energy_above_hull_meV_per_atom": 45, "magnetic_order": "antiferromagnetic", "kind_of_order_is_decided_in_this_method": false}, "notes_on_the_results": {"notes": ["In the calculated order, spins are parallel out to 3.99 Å, and opposed in all of the Cu–Cu pairs at 6.42 Å and in all at 7.56 Å. The real crystal's pattern can be another.", "It is an altermagnet, of d-wave type. No translation or inversion takes one spin's atoms to the other's, but a twofold screw rotation does. So the two spins' bands are split, with a sign that changes across two surfaces through Γ. Of the orders that were searched, the best that isn't an altermagnet lies within 4 meV per Cu of it, which is too close to rank. That compares the best order of each sort on the structure and k-points of the search's rougher runs, and so leaves out what each gains by relaxing. An order that alternates from cell to cell is no altermagnet. For each of the 5 distinct ways to double the cell, the one that is most like this order was also run, with no atom moved from this order's own relaxed structure. The lowest of those, which alternates across the (021) planes, lies within 4 meV per Cu of it, which is too close to rank. The energy that is given for the best other order counts the lowest of the doubled cells too.", "The splittings leave out spin–orbit coupling, and are between each band and the same band of the other spin at its k-point. A mean splitting is over a mesh of 251 k-points that is skewed to keep off the planes where symmetry allows no splitting. The largest splitting found in the top 1 eV of the filled states is 0.068 eV, between −1.02 and −0.95 eV from the Fermi level, at a point near k = (0.06, 0.5, 0.3). Bands are paired in order of energy, which understates a splitting where they cross. By BoltzTraP2, at 300 K and with one relaxation time for both spins, a current is polarised by 1% at most, which is less than the k-mesh resolves. Here k is in the reciprocal axes of the conventional cell.", "The remaining notes are on the crystal's structure and ground state.", "The crystal's relaxation moved far from the starting structure.", "The magnetic order is undecided, since the lowest states are too close to rank with confidence.", "The crystal comes out as a metal with its U, which suits insulators: a U favours moments, and an order of charges or orbitals that would open a gap can be missed."]}, "run_times": {"this_property": ["r²SCAN+U+rVV10 single point with band energies (18 atoms, 240 k-points, bands at 125 k-points, spin-polarised): 2.4 min on 16 vCPUs (Intel Xeon).", "BoltzTraP2, band interpolation and Boltzmann transport for one spin (18 atoms, 7 bands, 148 irreducible k-points): 2 s on 16 vCPUs (AMD EPYC).", "r²SCAN+U+rVV10 single point, 6 runs (spin-polarised): from 45 s (18 atoms, 80 k-points) to 3.9 min (36 atoms, 40 k-points) on 16 vCPUs (Intel Xeon), summing to 9.4 min.", "Together these used 3.2 vCPU-hours."]}}